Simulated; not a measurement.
{"formula": "Ho2Cu(SO4)2(TeO3)2", "space_group": "P-1", "property": "refractive index and optical absorption", "method": {"name": "r²SCAN by independent particles, moved to HSE06's gap, without excitons, local fields, phonons or spin–orbit coupling", "program": "our DFT code", "known_error": "We have no test on magnets or with 4f electrons held in the core, and in our tests on 54 other crystals with direct gaps over 1.2 eV, it missed the refractive index measured below the gap by 3% on average."}, "notes": ["The onsets share the error of HSE06's gap. In our tests on nine magnetic oxides of copper, HSE06's gap was always wider than the measured one, by 1.4 eV on average.", "The remaining notes are on the crystal's structure and ground state.", "Ho is calculated as trivalent, with its 4f electrons held in the core, so their moment and levels are left out. Its PAW file is pslibrary's, regenerated with an added f projector that was set by agreement with VASP.", "The ground state's values with spin–orbit coupling are our DFT code's without it, plus the changes that VASP finds in r²SCAN, since our DFT code can't add it with our PAW files that hold 4f electrons in the core.", "r²SCAN can choose the wrong magnetic order, or give one to a crystal that really has none."], "caution": "Some of these results are doubtful; see the notes after them.", "structure": {"cell": {"a": 5.149, "b": 7.81, "c": 8.092, "alpha": 62.42, "beta": 74.06, "gamma": 85.23}, "sites": [["Ho", "2i", 0.0658, 0.2504, 0.5209], ["Cu", "1a", 0, 0, 0], ["Te", "2i", 0.4929, 0.7266, 0.1539], ["S", "2i", 0.2576, 0.7463, 0.7497], ["O", "2i", 0.1484, 0.584, 0.7374], ["O", "2i", 0.1423, 0.7427, 0.9374], ["O", "2i", 0.1761, 0.9219, 0.5929], ["O", "2i", 0.2521, 0.5586, 0.3896], ["O", "2i", 0.252, 0.9275, 0.158], ["O", "2i", 0.2708, 0.187, 0.7547], ["O", "2i", 0.4457, 0.26, 0.288]], "relaxed_in": "r²SCAN", "starting_structure": "a measured one from the Crystallography Open Database"}, "values": {"refractive_index_at_long_wavelengths": 1.77, "electronic_permittivity": 3.15, "refractive_index_at_589_nm": 1.79, "refractive_index_at_589_nm_by_polarisation": {"at 34° from c": 1.74, "at 55° from b": 1.81, "at 7° from a": 1.83}, "birefringence_at_long_wavelengths": 0.086, "birefringence_at_589_nm": 0.094, "abbe_number": 57, "onset_of_direct_absorption_at_1_per_μm_eV": 4.69, "onset_above_band_gap_eV": 0.35, "onset_of_direct_absorption_at_10_per_μm_eV": 6.55, "direct_absorption_at_589_nm_per_μm": 0, "efficiency_of_an_ideal_solar_cell_0.5_μm_thick_by_direct_absorption_percent": 0.0}, "ground_state": {"method": "r²SCAN", "program": "our DFT code", "energy_above_hull_meV_per_atom": 0, "magnetic_order_without_4f_moments": "antiferromagnetic"}, "notes_on_the_results": {"notes": ["Every transition is moved up by 2.68 eV, which makes the least direct gap 4.36 eV, as in HSE06. The band gap in HSE06 is 4.33 eV, and without phonons nothing is absorbed between the two.", "The transition across r²SCAN's least direct gap is forbidden or nearly so: its Kane energy 2|p|²/m is under 0.01 eV. No transition at that point up to 3.0 eV higher has a mean Kane energy of 1 eV.", "Direct absorption that is under 1 per μm, but can still matter in a thick piece, begins at the least direct gap of 4.36 eV.", "Some polarisation reaches 1 per μm at 4.68 eV, but from 4.80 to 5.45 eV none does, and only at 6.83 eV do they all. The first polarisation lies at 5° from a and the last at 27° from b, 83° apart. In between, the strongest absorption falls back to 0.00 per μm, at 4.86 eV.", "Up to 11 eV, the mean ε₂, smoothed, has peaks of 0.18 at 4.7 eV, 0.74 at 6.7 eV, 3.1 at 8.6 eV and 3.6 at 10.9 eV.", "The mean indices, the absorption, its onsets and the efficiency are from n and k averaged over the three principal polarisations, whose permittivities are the eigenvalues of the complex tensor. The electronic permittivity is the mean of those eigenvalues in the static limit, and so needn't be the mean index squared.", "The shift exceeds the gap that it corrects, so the strength of the absorption near the edge is uncertain. Where that absorption is strong, the index is uncertain too, even at long wavelengths. In a magnet one shift for all transitions is crude, and those within an ion's own shell, which colour many such crystals, are missing. If p, d or f levels of Te form a band edge, spin–orbit coupling mixes them, which can brighten a weak or forbidden transition, though not one that parity forbids, and can shrink the spread between polarisations. The 4f electrons of Ho are held in the core, so every transition from or to them is missing, and the real crystal can absorb light below these onsets.", "A weaker band lies below the main absorption, and the onset at 1 per μm may be either's.", "The remaining notes are on the crystal's structure and ground state.", "Without a U, the gap in r²SCAN of a compound with moments on an open d shell can be several times too narrow."]}, "run_times": {"this_property": ["Our DFT code, HSE06 single point with band energies (42 atoms, 18 k-points, bands at 6 k-points, spin-polarised): 16 min on 32 vCPUs (AMD EPYC).", "Our DFT code, r²SCAN single point with independent-particle optics, 2 runs (42 atoms, 90 k-points, spin-polarised): 99 s (1 k-point for the optics, 79 empty bands) and 33 min (141 empty bands) on 16 vCPUs (AMD EPYC).", "Together these used 18 vCPU-hours."]}}